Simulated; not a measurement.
{"formula": "Ni2Sc2O7", "space_group": "Fd-3m", "property": "point defect", "of": {"defect": "F on O's site", "site": ["O", "48f", 0.335, 0.125, 0.125]}, "method": {"name": "r²SCAN supercell at one k-point, searched from several starting structures in PBEsol, corrected for its size, and set against HSE06's band edges", "program": "VASP 6.6.1, with our DFT code for the band edges and the permittivity, and pydefect 0.10.1 for the correction"}, "caution": "Some of these results are doubtful; see the notes after them.", "structure": {"origin_choice": 2, "cell": {"a": 9.449}, "sites": [["Ni", "16c", 0, 0, 0], ["Sc", "16d", 0.5, 0.5, 0.5], ["O", "8b", 0.375, 0.375, 0.375], ["O", "48f", 0.335, 0.125, 0.125]], "relaxed_in": "r²SCAN", "starting_structure": "a guess, made by putting other elements into another crystal's structure, and relaxing or resizing it with learned potentials"}, "values": {"host_band_gap_eV": 2.0, "stable_charges": [1, 0], "further_charges_may_be_stable": true, "transition_levels": [{"charges": "+1/0", "above_valence_band_eV": 1.63, "below_conduction_band_eV": 0.37}], "formation_energy_with_fermi_level_at_valence_band_top_eV": {"+1": -0.59, "0": 1.04, "-1": 3.84}, "formation_energy_with_fermi_level_in_mid_gap_eV": 0.41, "growth_for_these_energies": {"chemical_potentials_from_elements_at_0_K_eV": {"F": -2.76, "O": -0.34}, "in_equilibrium_with": ["solid Sc₂O₃ from the Materials Project", "solid Ni₃O₄ (structure by analogy)", "solid ScOF from the Materials Project"]}, "unpaired_electrons": {"+1": 0, "0": 1}, "capture_of_a_carrier": {"charge_before": 0, "captures": "hole", "zero_phonon_line_eV": 1.63, "relaxation_energy_eV": 0.13, "mean_phonon_energy_meV": null, "huang_rhys_factor": null, "classical_barrier_to_nonradiative_capture_eV": null, "emission_peak_if_radiative_eV": 1.5, "emission_width_at_300_K_eV": 0.2}}, "ground_state": {"method": "r²SCAN", "program": "our DFT code", "energy_above_hull_meV_per_atom": 0, "magnetic_order": "none"}, "notes_on_the_results": {"notes": ["Charges from +1 to −1 were calculated, in a supercell of 88 atoms whose images lie 9.4 Å apart. There, at one mean-value k-point, away from Γ, VASP relaxed ten defect structures with PBEsol, and then, with r²SCAN, the best at each charge that the defect held. A relaxation stops, often at its first step in the second functional, once it is predicted to gain under 4 meV more in the first or 8 meV in the second, and that gain is counted. One that runs out of steps may have up to 50 meV left. The size correction (after Kumagai and Oba) uses a static permittivity of 22. Of two sites it is on the one that is lowest at a charge of +1, by 0.13 eV in PBEsol. Its other charges were started only there, and on another site its levels may differ.", "Aligned by the mean electrostatic potential, HSE06's valence-band top lies 0.70 eV below r²SCAN's, and its conduction-band bottom 0.39 eV above r²SCAN's, whose gap is 0.91 eV with the supercell's settings. Unless it is said below, a deep level stays put while those edges move, so its depth changes by that edge's shift.", "At a charge of +1, it has 2 Ni at 1.90 Å and 2 Sc at 2.48 Å, where O had 2 Ni at 1.85 Å and 2 Sc at 2.29 Å. At a charge of 0, with one unpaired electron and 53% of the atoms' spin on two Ni, it has 2 Ni at 1.91 Å and 2 Sc at 2.45 Å, where O had 2 Ni at 1.85 Å and 2 Sc at 2.29 Å.", "By these energies the crystal can't form from O₂ at 1000 K and 1 bar (−1.10 eV for O), so the growth that needs the least of that gas is taken, whether or not it is the best.", "At a charge of 0 the defect can capture a hole from the valence-band top, which frees 1.63 eV. The atoms then move, by 0.5 amu^½ Å in mass-weighted distance, and give 0.13 eV to phonons, so the emission peaks at 1.50 eV. Of that relaxation, 0.07 eV is the correction for the cell's size, mostly for the ions' polarisation beyond it. The motion and its forces are only those within the cell. They relax too little within the cell for the phonons' energy to be told from noise, but by a classical estimate the band is 0.20 eV wide at half its height at 300 K. As it came, that energy is 62 meV, for a Huang–Rhys factor of 2.2, which is only for information. The two states' parabolas cross 4.2 eV up, which is the classical barrier to capture without light. Any error in HSE06's gap passes into these energies. With so little relaxation the barrier can't be told from noise either. In our tests in GaN, this method's emission peaks were 0.15 to 0.9 eV too low.", "This method has missed carriers that trap themselves on low-spin Co in its oxides, so it may miss one on Ni here, and a level near a band edge may in truth be deeper. At a charge of −1 the extra electrons spread widely from each of the search's usual starting structures that settled in PBEsol, whose conduction band lies too low. A DX centre isn't ruled out.", "With the Fermi level less than 0.59 eV above the valence-band top its energy is below zero, so it would form until it had pushed the Fermi level back.", "At a charge of −1, where it isn't stable, the last carriers may be the band's own, which only so small a cell holds near the defect. Only the nearest neighbours are listed, so longer bonds may be left out. The host's Ni may turn high-spin beside a defect, which wasn't sought, so lower states may have been missed.", "The remaining notes are on the crystal's structure and ground state.", "At its size, the gap in r²SCAN is typically 20 to 40% too narrow, by our tests, and can be under half the real one."], "on_the_method": {"known_error": "Twenty donors' levels were 0.15 eV from measured ones on average, but the seven deeper than 0.1 eV were 0.4 off and the worst 1.4; formation energies were 0.5 eV off for Schottky and Frenkel pairs, nearly all in halides, and a like calculation of neutral oxygen vacancies was 0.8 eV off."}}, "run_times": {"this_property": ["Our DFT code, r²SCAN single point (22 atoms, 4×4×4 k-mesh): 8 s on 4 vCPUs (Intel Xeon).", "Our DFT code, HSE06 single point (22 atoms, 4×4×4 k-mesh): 49 s on 16 vCPUs (Intel Xeon).", "Our DFT code, r²SCAN single point with band energies (22 atoms, 5×5×5 k-mesh, bands at 4 k-points): 10 s on 4 vCPUs (Intel Xeon).", "Our DFT code, r²SCAN DFPT Γ-point phonons, permittivity and Born charges with their ground state (22 atoms, 5×5×5 k-mesh, further k-points of its own for the field's response): 97 s on 16 vCPUs (Intel Xeon).", "pydefect, finite-size charge corrections, 15 runs: 2 to 5 s each on 4 vCPUs, summing to 39 s.", "Its runs, timed or not, include those on the perfect crystal, and any on an element, but not those behind its hull of competing phases."]}}